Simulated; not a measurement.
{"formula": "FeNi2", "space_group": "Pnma", "property": "Bader charges", "method": {"name": "r²SCAN, with Bader's analysis of the density", "program": "our DFT code", "known_error": "In our tests on over 100 crystals, our DFT code's and VASP's mean charges of an element differed by 0.01 e in the median, and by about 0.3 e at most, in perchlorates, where our DFT code's match a calculation with all the electrons."}, "notes": ["A Bader charge is not an oxidation state: in a salt it's usually smaller, and in an alloy it also counts how the atoms share the space.", "Our own script averages the atoms' charges, and gives any maximum of the density on a bond between two like atoms of a non-metal or metalloid to those atoms.", "Electrons between the atoms, as in an electride, count as an atom's unless the density has a maximum there.", "The remaining notes are on the crystal's structure and ground state.", "r²SCAN puts the magnetic metals Cr, Fe and Co too low in energy beside many of their compounds, so one that has been made can seem unstable, most of all where that element is among its competing phases.", "r²SCAN can give a metal moments that are too large, or that the real one lacks, and can choose the wrong order."], "values": {"mean_charges_e": {"Fe": 0.45, "Ni": -0.22}, "mean_basin_volumes_Å3": {"Fe": 10.4, "Ni": 11.3}}, "structure": {"cell": {"a": 4.969, "b": 3.557, "c": 7.48}, "sites": [["Fe", "4c", 0.1411, 0.25, 0.0911], ["Ni", "4c", 0.1134, 0.25, 0.7547], ["Ni", "4c", 0.1352, 0.25, 0.419]], "relaxed_in": "r²SCAN", "starting_structure": "a calculated one from the Alexandria database"}, "ground_state": {"method": "r²SCAN", "program": "our DFT code", "energy_above_hull_meV_per_atom": 20, "magnetic_order": "ferromagnetic"}, "run_times": {"this_property": ["Our DFT code, r²SCAN single point with Bader charges (12 atoms, 700 k-points, spin-polarised): 49 s on 16 vCPUs (AMD EPYC)."]}}